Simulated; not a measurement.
{"formula": "In3AlSb4", "space_group": "I-42m", "property": "point defect", "of": {"defect": "interstitial Sb"}, "method": {"name": "HSE06 supercell at one k-point, with the atoms held where r²SCAN+rVV10 left them after a search in PBEsol, and corrected for its size", "program": "VASP 6.6.1, with our DFT code for the band gap and the permittivities, our DFT code for the step to the valence-band top, and pydefect 0.10.1 for the correction", "known_error": "This sort of defect wasn't checked systematically, but donors' levels deeper than 0.1 eV were 0.3 eV from measured ones on average, and anion vacancies' 0.5 eV. Any check of this hybrid's levels against measurement, here or in the notes, used r²SCAN's step from the supercell's highest filled level to the valence-band top. None was repeated with the hybrid's own step, which is used here. That step is calculated in our DFT code, and is taken to be the same in VASP."}, "notes": ["Charges from +1 to −3 were calculated, in a supercell of 48 atoms whose images lie 12.0 Å apart. There, at one mean-value k-point, away from Γ, VASP relaxed 17 defect structures with PBEsol, and then, with r²SCAN+rVV10, the best at each charge that the defect held. A relaxation stops, often at its first step in the second functional, once it is predicted to gain under 4 meV more in the first or 8 meV in the second, and that gain is counted. One that runs out of steps may have up to 50 meV left. The size correction (after Kumagai and Oba) uses a static permittivity of 15.1 to 15.2 by axis.", "Each charge's spin was chosen at a k-point that splits degenerate levels, and in PBEsol unless another came close there, so a higher one may be the true one. Only its likeliest places were calculated, so a lower one may have been missed. Only the nearest neighbours are listed, so longer bonds may be left out.", "The remaining notes are on the crystal's structure and ground state.", "Without spin–orbit coupling, a narrow gap in r²SCAN+rVV10 of a compound of Sb, Te, Hg or Tl can be too wide as well as too narrow.", "With spin–orbit coupling a gap in r²SCAN+rVV10 is usually too narrow, so it needn't be nearer the real one than the gap without."], "structure": {"cell": {"a": 6.425, "c": 12.845}, "sites": [["In", "2a", 0, 0, 0], ["In", "4d", 0, 0.5, 0.25], ["Al", "2b", 0, 0, 0.5], ["Sb", "8i", 0.2395, 0.2395, 0.3792]], "relaxed_in": "r²SCAN+rVV10", "starting_structure": "a guess, made by putting other elements into another crystal's structure, and relaxing or resizing it with learned potentials"}, "values": {"host_band_gap_eV": 0.83, "stable_charges": [1, 0], "transition_levels": [{"charges": "+1/0", "above_valence_band_eV": 0.63, "below_conduction_band_eV": 0.2}]}, "ground_state": {"method": "r²SCAN+rVV10", "program": "our DFT code", "energy_above_hull_meV_per_atom": 1, "magnetic_order": "none"}, "notes_on_the_results": {"notes": ["VASP then ran HSE06 on three of the defect's structures and on the perfect cell, with the atoms held. Those are the states that were stable in r²SCAN or might become so, and the hybrid hasn't tested any other charge. The valence-band top is the perfect cell's highest level, moved by HSE06's own step from its k-point to the true top, and the gap of 0.8 eV is HSE06's by our DFT code. These values leave out spin–orbit coupling, which narrows the ground state's gap by 0.22 eV. The step from the perfect cell's highest filled level to the valence-band top is 0.19 eV, by two HSE06 runs in our DFT code on r²SCAN+rVV10's structures: the perfect supercell at its one k-point, and the crystal's own cell on a k-mesh. Having only one k-point shifts that level, usually downwards through the exact exchange, and counting the step from it cancels that error.", "As the Fermi level rises through the gap, the defect's charge goes from +1 to 0. (+1/0) lies 0.63 eV above the valence-band top and 0.20 eV below the conduction-band bottom. No negative state was found to be stable in the gap (though the crossing (0/−1) lies only 0.05 eV inside the conduction band).", "Counting from the valence-band top, the study from r²SCAN+rVV10's energies, in the same gap, has (+1/0) at 0.50 eV; (0/−1) at 0.81 eV.", "At a charge of 0, with one unpaired electron and 61% of the atoms' spin on two Sb, it has 3 In at 2.73 to 3.04 Å and 1 Sb at 2.86 Å, and one Sb atom has moved 1.5 Å away from it. At a charge of +1, it has 1 In at 2.73 Å, 2 Sb at 2.81 Å and 1 Al at 3.26 Å, and one In atom has moved 1.2 Å away from it."]}, "run_times": {"this_property": ["Our DFT code, r²SCAN single point, 2 runs (8 atoms): 7 s (32 k-points) and 11 s (147 k-points) on 4 vCPUs (AMD EPYC).", "Our DFT code, r²SCAN single point with band energies, 3 runs (8 atoms): from 11 s (5×5×5 k-mesh, bands at 3 k-points) to 20 s (5×5×5 k-mesh, bands at 61 k-points) on 4 vCPUs, summing to 48 s.", "Our DFT code, HSE06 single point with band energies (8 atoms, 75 k-points, bands at 1 k-point): 52 s on 16 vCPUs (AMD EPYC).", "Our DFT code, r²SCAN DFPT Γ-point phonons, permittivity and Born charges with their ground state (8 atoms, 147 k-points, further k-points of its own for the field's response): 71 s on 16 vCPUs (AMD EPYC).", "pydefect, finite-size charge corrections, 21 runs: 2 to 3 s each on 4 vCPUs, summing to 51 s.", "Our DFT code, HSE06 single point of the perfect supercell for the step to the valence-band top (48 atoms, 1 k-point): 73 s on 16 vCPUs (Intel Xeon).", "Our DFT code, HSE06 single point with band edges for the step to the valence-band top (8 atoms, 100 k-points): 1.7 min on 16 vCPUs (Intel Xeon).", "Its runs, timed or not, include those on the perfect crystal, and the semilocal search for the defect's structures."]}}